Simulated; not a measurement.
{"title": "A matched pair for the selective deposition of Mo: Mo(MeCp)(CO)₂(NO), with no inhibitor, on oxidised W and on SiO₂", "precursor": "Mo(MeCp)(CO)₂(NO) [dicarbonyl(methylcyclopentadienyl)(nitrosyl)molybdenum]", "co-reactant": "H₂ [hydrogen]", "series": ["Selective deposition: Mo(MeCp)(CO)₂(NO) [dicarbonyl(methylcyclopentadienyl)(nitrosyl)molybdenum], with no inhibitor, on two surfaces. The first is each member in turn, and the second is amorphous SiO₂ with 4.1 OH per nm²", "Selective deposition: each precursor, with no inhibitor, on two surfaces. The first is amorphous WO₃ with 4.1 OH per nm² (a model of tungsten's native oxide), and the second is amorphous SiO₂ with 4.1 OH per nm²"], "method": "Plane-wave PAW DFT, on periodic slabs. Learned potentials quenched any glass and proposed the poses and paths, and r²SCAN+rVV10 refined the lowest, so it gives the structures, bond lengths and charges. The other functionals' energies are single points on those structures, with hybrids only where the slab has a gap. A lower pose or path may exist, and only a few sorts of first reaction were searched.", "known_errors": "Such calculations failed our test of whether they predict a measured selectivity. A kinetic rule, which we fixed beforehand, turned their energies into a call of growth on one surface, on the other, or with no selectivity. It was right for 22 of 50 published cases (44%), where always saying “no selectivity” is right for 25. Of the 25 selective cases it got 6 and had 3 backwards, and it called 9 of the other 25 selective. Where all the functionals agreed it was right for 19 of 38. On 24 further cases it got 11, as does that same guess. This tests the slabs, the energies and that rule together, and says nothing of any one energy's accuracy. The simpler comparisons of rates that are given here weren't tested themselves, and neither they nor the methods' agreement should be read as a forecast of whether or where a film grows. Each surface is one small, ideal patch, which is taken to stay as it is. A rate is that of the most reactive site that was found, however scarce, so a face with few such sites can seem as reactive as one with many. Steps, grain boundaries, dirt, later reactions, the precursor's decomposition in the gas and the growth of nuclei are left out, so a ratio of first steps' rates isn't a film's selectivity. This method's transition states missed our check against measurements: r²SCAN+rVV10 put 18 of 19, mostly of small molecules on silicon and metals, lower against the gas than experiments do, and was off by 0.38 eV on average (76% of their mean size, or 3.7 decades in a rate at 250 °C), and rev-vdW-DF2 by 0.30 eV (59%). A second check judged r²SCAN+rVV10's mean errors by pass marks that we fixed beforehand. Its measurements are mostly of small molecules, and its desorptions mostly of weakly bound ones, near 200 K. The 55 free-energy barriers to desorption from metals were 22% off, mostly too high, which passes, but is no better than guessing one value for all (rev-vdW-DF2 was 30% off, mostly too low, and misses). Without Au and Ag r²SCAN+rVV10's error is 32%, which would miss. The 31 on bare oxides and graphite were 18% off, which passes (rev-vdW-DF2 was 29% off, and misses). The 20 prefactors of desorption were 1.5 decades off, mostly too high, which only just passes, but is no better than guessing one value for all. The 16 free-energy barriers to a first reaction on metals were 26% off, mostly too low, which misses (rev-vdW-DF2 was 26% off, mostly too low, and misses). The 14 free-energy barriers to a layer's decomposition on metals were 51% off, mostly too high, which misses, and is no better than guessing one value for all (rev-vdW-DF2 was 50% off, and misses). The worst was four times too high, in a perfect layer that left its fragments no free site, and 3 more layers gave no value. The 10 chances that a precursor reacts at a collision were 4.2 decades off, too high in 8, which misses, and is no better than guessing one value for all (rev-vdW-DF2 was 4.0 decades off, too high in 8, and misses). About half of those references are our estimates from the dose that saturates a face, whereas the calculation is for its best site. The 12 chances that H₂ or CH₄ reacts at a collision with a metal were 1.6 decades off, too high in 12, which passes (rev-vdW-DF2 was 1.0 decades off, too high in 10, and passes). The 43 full layers' densities were 27% off, which misses. On metals the outcome was right for 42 of 43 molecules that react on heating, and 18 of 27 that leave whole, which misses. Another 5 of its slowest cases hadn't ended. No rate was checked for a precursor of Mo, Ru or Hf, on a native oxide, or for any precursor on a layer. The SiO₂ slab isn't in its lowest form. The values here count from the slab as it was prepared, unless they say otherwise.", "definitions": "Energies are electronic ones, in eV, with no zero-point term. A binding energy, a top and a reaction energy count from the surface and the molecule apart, and are negative where they lie lower. A reaction's top is its highest saddle, or what stands in for one, and its products may lie higher still. Its barrier is that top above the whole molecule's bound state, as it's given. No barrier was searched between that state and the gas or a path's start, so the desorption barrier is taken as the binding's size. A reaction's values are those of the site where its path was followed, and its product may lie lower at another. A table of the fastest reaction's rates takes each method's own fastest at each temperature. A star marks what is bound to the surface, and ·H a molecule or ligand that has taken up a hydrogen.", "rates": {"about": "Rates are by transition-state theory, from each named method's energies on r²SCAN+rVV10's structures, with a value for each temperature. The spread is the range of the methods' logarithms. rev-vdW-DF2 and optB88-vdW are close kin, so their agreement shows little. Gases are ideal, with their translation, rigid rotation, symmetry number and spin. Calculated vibrations are r²SCAN+rVV10's harmonic ones, of the whole molecule and of the surface's light atoms that it engages. A small imaginary one counts as real, and any under 50 cm⁻¹ is raised to that. Estimated vibrations come from a rule of ours, which turns a gas's rigid motions into soft vibrations and is fitted to calculated ones, so their prefactors are only typical ones. On 919 calculated states, most of them outside that fit, it misses the free energy's thermal part by 12% on average (about 13-fold in a rate at 280 °C), and by far more with bulky ligands, so it's shifted to match a like calculated state where there is one. Where H₂ meets a precursor's fragment, the estimate for a top or an added product is instead the median of the like calculated ones, which misses those by 7% on average. Every site is taken to cover 0.2 nm², to match the calculated one, to ignore its neighbours and to trap each molecule that strikes it while it's empty. Desorption follows from that by detailed balance. “At once” marks a constant over kT/h, about 10¹³ s⁻¹, where this theory fails and no spread is given. A reaction's rate is how fast an unreacted site is converted for good, if that were its only reaction. A product can fall back until its by-product leaves, or until a further step uses it up, which is assumed to take a second. Only the time that a site spends unreacted is counted, so a rate can exceed that step's. The rate includes the wait for a molecule, so it can't exceed the collisions, and methods that all reach that limit may still differ on the barrier. Tunnelling, other conformers and a weakly bound molecule's free gliding are left out, so the spread isn't the whole error. These are single steps on an ideal face, and not rates of growth.", "celsius": [150, 250, 350], "pressures_Pa": {"precursor": 10, "co-reactant": 100}}, "surfaces": {"oxidised W": {"is": "amorphous WO₃ with 4.1 OH per nm² (a model of tungsten's native oxide)", "note": "This is one patch of 1.5 nm² of one glass, whose sites differ from each other and from other patches'. All of its W is W(VI), where a real native oxide has lower oxides and the metal beneath it, which can take or give electrons.", "slab's_band_edges_from_the_vacuum_eV": {"r²SCAN+rVV10": {"highest_filled": -8.19, "lowest_empty": -5.36}, "HSE06-D3(BJ)": {"highest_filled": -8.97, "lowest_empty": -5.14}}}, "SiO₂": {"is": "amorphous SiO₂ with 4.1 OH per nm²", "note": "This is one patch of 1.5 nm² of one glass, whose sites differ from each other and from other patches'. It has strained small rings, and hollows about 5 Å deep.", "slab's_band_edges_from_the_vacuum_eV": {"r²SCAN+rVV10": {"highest_filled": -8.15, "lowest_empty": -1.93}, "HSE06-D3(BJ)": {"highest_filled": -9.09, "lowest_empty": -1.75}}}}, "precursor_on_the_clean_surfaces": {"oxidised W": {"cell": "1.46 nm², 105 atoms before the gas, 1×1 k-points and 540 eV", "doubts": ["Some of these results are doubtful; see the notes after them."], "whole_molecule": {"held_by": "2 hydrogen bonds between its O and the face's H", "shortest_distances_Å": {"its O to the face's H": 1.95}, "bader_charge_of_the_bound_molecule_e": 0.04, "binding_energy_eV": {"r²SCAN+rVV10": -0.87, "rev-vdW-DF2": -0.75, "optB88-vdW": -1.0, "HSE06-D3(BJ)": -0.75, "spread": "0.25 eV (29%)"}, "vibrations": "calculated", "desorption": {"log10_prefactor_per_second_at_250_C": 18.0, "log10_rate_constant_per_second": {"r²SCAN+rVV10": [8.9, 11.8], "rev-vdW-DF2": [10.3, 11.8, 12.8], "optB88-vdW": [7.4, 9.5, 10.8], "HSE06-D3(BJ)": [10.3, 11.8, 12.8]}}}, "fastest_reaction_by_r²SCAN+rVV10_at_250_C": {"equation": "O–H* + Mo(MeCp)(CO)₂(NO) → O–Mo(CO)₂(NO)* + MeCpH", "doubts": ["Some of these results are doubtful; see the notes after them."], "sort": "exchange of its MeCp with the face's O–H", "lengths_at_its_top_Å": {"O–H, parting": 1.34, "H–C, forming": 1.35, "Mo–O, forming": 3.22}, "barrier_eV": {"r²SCAN+rVV10": 0.92, "rev-vdW-DF2": 0.86, "optB88-vdW": 0.86, "HSE06-D3(BJ)": 0.69, "spread": "0.23 eV (25%)"}, "top_eV": {"r²SCAN+rVV10": 0.05, "rev-vdW-DF2": 0.11, "optB88-vdW": -0.14, "HSE06-D3(BJ)": -0.06, "spread": "0.25 eV"}, "reaction_energy_with_the_by_product_in_the_gas_eV": {"r²SCAN+rVV10": 0.04, "rev-vdW-DF2": 0.23, "optB88-vdW": -0.01, "HSE06-D3(BJ)": -0.07, "spread": "0.30 eV"}, "the_same_with_the_product_settled_to_a_lower_form_which_the_rates_do_not_use_eV": {"r²SCAN+rVV10": -0.31, "rev-vdW-DF2": -0.21, "optB88-vdW": -0.43, "HSE06-D3(BJ)": -0.39, "spread": "0.22 eV (71%)"}, "vibrations": "calculated", "log10_prefactor_per_second_at_250_C": 12.6, "notes_on_the_results": {"doubts": ["Another proposed path, which might be lower, came to nothing in DFT."]}}, "log10_rate_of_the_fastest_reaction_per_site_per_second": {"r²SCAN+rVV10": [-1.5, -1.5, -1.5], "rev-vdW-DF2": [-2.2, -2.1, -2.0], "optB88-vdW": [0.7, 0.3, 0.0], "HSE06-D3(BJ)": [-0.2, -0.4, -0.6], "spread": [2.9, 2.4, 2.0]}, "other_reactions": [{"equation": "Mo(MeCp)(CO)₂(NO) → Mo(MeCp)(CO)(NO)* + CO", "doubts": ["Some of these results are doubtful; see the notes after them."], "r²SCAN+rVV10": {"top_eV": 0.53, "reaction_energy_with_the_by_product_in_the_gas_eV": 0.34}, "notes_on_the_results": {"doubts": ["Another proposed path, which might be lower, came to nothing in DFT."]}}, {"equation": "Mo(MeCp)(CO)₂(NO) → Mo(CO)₂(NO)* + MeCp*", "doubts": ["Some of these results are doubtful; see the notes after them."], "r²SCAN+rVV10": {"top_eV": 0.55, "reaction_energy_eV": 0.08}, "notes_on_the_results": {"doubts": ["Its top is a constrained structure, and no saddle.", "At 250 °C its product mostly falls back.", "Its reaction energy is that of a lower form of the product, to which no way was calculated."]}}], "notes_on_the_results": {"doubts": ["D3's coefficients for W switch near these structures, by a step of about 0.13 eV for each such atom, so HSE06-D3(BJ)'s values are less sure."]}}, "SiO₂": {"doubts": ["Some of these results are doubtful; see the notes after them."], "whole_molecule": {"held_by": "2 hydrogen bonds between its O and the face's H", "shortest_distances_Å": {"its O to the face's H": 1.76}, "its_most_stretched_bond": "N–O, by 3%", "bader_charge_of_the_bound_molecule_e": 0.03, "binding_energy_eV": {"r²SCAN+rVV10": -1.17, "rev-vdW-DF2": -1.04, "optB88-vdW": -1.4, "HSE06-D3(BJ)": -1.32, "ωB97M-V": -1.34, "spread": "0.36 eV (31%)"}, "vibrations": "calculated", "desorption": {"log10_prefactor_per_second_at_250_C": 19.3, "log10_rate_constant_per_second": {"r²SCAN+rVV10": [6.5, 9.0], "rev-vdW-DF2": [10.2, 11.7], "optB88-vdW": [3.7, 6.7, 8.7], "HSE06-D3(BJ)": [4.7, 7.5, 9.4], "ωB97M-V": [4.5, 7.3, 9.2]}}}, "fastest_reaction_by_r²SCAN+rVV10_at_250_C": {"equation": "O–H* + Mo(MeCp)(CO)₂(NO) → O–Mo(CO)₂(NO)* + MeCpH", "sort": "exchange of its MeCp with the face's O–H", "lengths_at_its_top_Å": {"O–H, parting": 0.98, "H–C, forming": 1.93, "Mo–O, forming": 2.52}, "barrier_eV": {"r²SCAN+rVV10": 1.79, "rev-vdW-DF2": 1.82, "HSE06-D3(BJ)": 1.87, "ωB97M-V": 2.08}, "top_eV": {"r²SCAN+rVV10": 0.62, "rev-vdW-DF2": 0.78, "optB88-vdW": 0.43, "HSE06-D3(BJ)": 0.54, "ωB97M-V": 0.74, "spread": "0.35 eV (56%)"}, "reaction_energy_with_the_by_product_in_the_gas_eV": {"r²SCAN+rVV10": 0.56, "rev-vdW-DF2": 0.67, "optB88-vdW": 0.36, "HSE06-D3(BJ)": 0.55, "ωB97M-V": 0.63, "spread": "0.31 eV (55%)"}, "vibrations": "calculated", "log10_prefactor_per_second_at_250_C": 14.2}, "log10_rate_of_the_fastest_reaction_per_site_per_second": {"r²SCAN+rVV10": [-9.2, -7.7, -6.6], "rev-vdW-DF2": [-11.1, -9.2, -7.9], "optB88-vdW": [-7.5, -5.8, -5.0], "HSE06-D3(BJ)": [-8.4, -6.9, -6.0], "ωB97M-V": [-8.6, -7.2, -6.3], "spread": [3.6, 3.4, 2.9]}, "other_reactions": [{"equation": "Mo(MeCp)(CO)₂(NO) → Mo(MeCp)(CO)(NO)* + CO", "doubts": ["Some of these results are doubtful; see the notes after them."], "r²SCAN+rVV10": {"top_eV": 0.8, "reaction_energy_with_the_by_product_in_the_gas_eV": 0.7}, "notes_on_the_results": {"doubts": ["Another proposed path, which might be lower, came to nothing in DFT."]}}], "notes_on_the_results": {"doubts": ["D3's coefficients for Mo switch near these structures, by a step of about 0.09 eV for each such atom, so HSE06-D3(BJ)'s values are less sure."]}}}, "co_reactant_on_the_clean_surface": {"oxidised W": {"cell": "1.46 nm², 105 atoms before the gas, 1×1 k-points and 540 eV", "doubts": ["Some of these results are doubtful; see the notes after them."], "whole_molecule": {"held_by": "no bond or hydrogen bond, going by distances", "shortest_distances_Å": {"its H to the face's H": 2.03}, "bader_charge_of_the_bound_molecule_e": 0.01, "binding_energy_eV": {"r²SCAN+rVV10": -0.1, "rev-vdW-DF2": -0.09, "optB88-vdW": -0.11, "HSE06-D3(BJ)": -0.12, "ωB97M-V": -0.1, "spread": "0.03 eV (30%)"}, "vibrations": "calculated", "desorption": {"log10_rate_constant_per_second": {"r²SCAN+rVV10": ["at once", "at once", "at once"], "rev-vdW-DF2": ["at once", "at once", "at once"], "optB88-vdW": ["at once", "at once", "at once"], "HSE06-D3(BJ)": [12.9, 13.0, 13.0], "ωB97M-V": ["at once", "at once", "at once"]}}}, "fastest_reaction_by_r²SCAN+rVV10_at_250_C": {"equation": "OH* + H₂ → H* + H₂O", "doubts": ["Some of these results are doubtful; see the notes after them."], "sort": "condensation of its H–H with the face's O–H group", "lengths_at_its_top_Å": {"H–H, parting": 0.91, "H–O, forming": 1.34, "W–H, forming": 1.92}, "barrier_eV": {"rev-vdW-DF2": 1.65, "optB88-vdW": 1.72, "HSE06-D3(BJ)": 1.66, "ωB97M-V": 1.85}, "top_eV": {"rev-vdW-DF2": 1.56, "optB88-vdW": 1.61, "HSE06-D3(BJ)": 1.53, "ωB97M-V": 1.75}, "reaction_energy_with_the_by_product_in_the_gas_eV": {"r²SCAN+rVV10": 1.24, "rev-vdW-DF2": 1.17, "optB88-vdW": 1.23, "HSE06-D3(BJ)": 0.98, "ωB97M-V": 1.02, "spread": "0.26 eV (21%)"}, "vibrations": "calculated and estimated", "notes_on_the_results": {"doubts": ["A constrained structure stands in for its transition state, so its rate is rough."]}}, "other_reactions": [{"equation": "H₂ → H* + H*", "r²SCAN+rVV10": {"top_eV": 1.65, "reaction_energy_eV": 0.95}, "notes_on_the_results": {"doubts": ["At 250 °C its product mostly falls back."]}}], "notes_on_the_results": {"doubts": ["D3's coefficients for W switch near these structures, by a step of about 0.12 eV for each such atom, so HSE06-D3(BJ)'s values are less sure."]}}}, "co_reactant_on_what_the_precursor_leaves_at_250_C": {"oxidised W": {"the_fragment": "It's the product of O–H* + Mo(MeCp)(CO)₂(NO) → O–Mo(CO)₂(NO)* + MeCpH. The fragment is taken as given. By r²SCAN+rVV10 at 250 °C and 10 Pa it forms at 10^-1.5 s⁻¹ for each site. That first reaction has doubts of its own. An atom that is called the face's may be the fragment's.", "cell": "1.46 nm², 111 atoms before the gas, 1×1 k-points and 540 eV", "doubts": ["Some of these results are doubtful; see the notes after them."], "whole_molecule": {"held_by": "no bond or hydrogen bond, going by distances", "shortest_distances_Å": {"its H to the face's O": 2.67}, "bader_charge_of_the_bound_molecule_e": 0.01, "binding_energy_eV": {"r²SCAN+rVV10": -0.11, "rev-vdW-DF2": -0.11, "optB88-vdW": -0.14, "HSE06-D3(BJ)": -0.13, "spread": "0.03 eV (27%)"}, "vibrations": "calculated", "desorption": {"log10_prefactor_per_second_at_250_C": 12.9, "log10_rate_constant_per_second": {"r²SCAN+rVV10": [12.8, 12.8, 12.8], "rev-vdW-DF2": [12.8, 12.8, 12.8], "optB88-vdW": [12.4, 12.5, 12.6], "HSE06-D3(BJ)": [12.4, 12.5, 12.6], "spread": [0.4, 0.3, 0.2]}}}, "fastest_reaction_by_r²SCAN+rVV10_at_250_C": {"equation": "Mo(CO)₂(NO)* + H₂ → Mo(CO)(NO)(H₂)* + CO", "sort": "displacement of the fragment's CO", "lengths_at_its_top_Å": {"Mo–C, parting": 2.86, "Mo–H, forming": 2.41}, "reaction_energy_with_the_by_product_in_the_gas_eV": {"r²SCAN+rVV10": 1.25, "rev-vdW-DF2": 1.28, "optB88-vdW": 1.3, "HSE06-D3(BJ)": 1.21, "spread": "0.09 eV (7%)"}, "desorption_barrier_of_the_by_product_eV": {"r²SCAN+rVV10": 0.15, "rev-vdW-DF2": 0.12, "optB88-vdW": 0.18, "HSE06-D3(BJ)": 0.17, "spread": "0.06 eV (40%)"}, "vibrations": "calculated", "log10_prefactor_per_second_at_250_C": 12.9}, "other_reactions": [{"equation": "Mo(CO)₂(NO)* + H₂ → MoH(CO)₂(NO)* + H*, with that H on an atom that held the fragment", "doubts": ["Some of these results are doubtful; see the notes after them."], "r²SCAN+rVV10": {"reaction_energy_eV": 1.22}, "notes_on_the_results": {"doubts": ["Its top is a constrained structure, and no saddle.", "At 250 °C its product mostly falls back."]}}], "notes_on_the_results": {"doubts": ["D3's coefficients for W switch near these structures, by a step of about 0.12 eV for each such atom, so HSE06-D3(BJ)'s values are less sure."]}}, "SiO₂": {"the_fragment": "It's the product of O–H* + Mo(MeCp)(CO)₂(NO) → O–Mo(CO)₂(NO)* + MeCpH. The fragment is taken as given. By r²SCAN+rVV10 at 250 °C and 10 Pa it forms at 10^-7.7 s⁻¹ for each site. An atom that is called the face's may be the fragment's.", "whole_molecule": {"held_by": "no bond or hydrogen bond, going by distances", "shortest_distances_Å": {"its H to the face's Mo": 2.08}, "its_most_stretched_bond": "H–H, by 4%", "bader_charge_of_the_bound_molecule_e": 0.01, "binding_energy_eV": {"r²SCAN+rVV10": -0.31, "rev-vdW-DF2": -0.26, "optB88-vdW": -0.26, "HSE06-D3(BJ)": -0.32, "ωB97M-V": -0.34, "spread": "0.08 eV (26%)"}, "vibrations": "calculated", "desorption": {"log10_prefactor_per_second_at_250_C": 14.9, "log10_rate_constant_per_second": {"r²SCAN+rVV10": [12.5, 12.9, "at once"], "rev-vdW-DF2": ["at once", "at once", "at once"], "optB88-vdW": ["at once", "at once", "at once"], "HSE06-D3(BJ)": [12.4, 12.9, "at once"], "ωB97M-V": [12.1, 12.6, 13.0]}}}, "fastest_reaction_by_r²SCAN+rVV10_at_250_C": {"equation": "Mo(CO)₂(NO)* + H₂ → Mo(CO)(NO)(H₂)* + CO", "doubts": ["Some of these results are doubtful; see the notes after them."], "sort": "displacement of the fragment's CO", "lengths_at_its_top_Å": {"Mo–C, parting": 3.67, "Mo–H, forming": 1.73}, "reaction_energy_with_the_by_product_in_the_gas_eV": {"r²SCAN+rVV10": 1.46, "rev-vdW-DF2": 1.47, "optB88-vdW": 1.54, "HSE06-D3(BJ)": 1.33, "ωB97M-V": 1.03, "spread": "0.51 eV (35%)"}, "desorption_barrier_of_the_by_product_eV": {"r²SCAN+rVV10": 0.33, "rev-vdW-DF2": 0.28, "optB88-vdW": 0.38, "HSE06-D3(BJ)": 0.2, "ωB97M-V": 0.29, "spread": "0.18 eV (55%)"}, "vibrations": "calculated", "log10_prefactor_per_second_at_250_C": 13.2, "notes_on_the_results": {"doubts": ["Its saddle is very loose, or another motion's."]}}, "other_reactions": [{"equation": "Mo(CO)₂(NO)* + H₂ → MoH(CO)₂(NO)* + H*, with that H on an atom that held the fragment", "r²SCAN+rVV10": {"reaction_energy_eV": 0.55}, "notes_on_the_results": {"doubts": ["At 250 °C its product mostly falls back."]}}]}}, "comparison": {"about": "These are calculated steps on ideal slabs, and no forecast of whether or where a film grows, even where the methods agree. A rule that we built on such steps called 22 of 50 published cases of selective deposition rightly (44%), where always saying “no selectivity” gets 25. What follows comes from the same states as the rates above. The precursor's uptake is how often an empty site gains it for at least a second. Where the bound molecule stays that long, every collision is assumed to count, less any that a calculated saddle before that state turns back. Otherwise it's the collisions times the chance of its likeliest reaction that leaves its central atom there. It has a range where a product can fall back or carry that atom off, or where the whole molecule, if it ignored its neighbours, would fill most sites but leaves within a second, as the further step that uses that state up takes a second or no time. Where r²SCAN+rVV10 has a by-product leave within that second, its calculated exit is the further step, and gives no range.", "log10_of_the_precursor's_uptake_on_oxidised W_over_that_on_SiO₂": {"r²SCAN+rVV10": [7.7, 6.2, 5.2], "rev-vdW-DF2": [8.9, 7.1, 5.9], "optB88-vdW": ["-3.5 to 7.6", 6.1, 5.1], "HSE06-D3(BJ)": [6.5, 5.4]}, "at_250_C": "By r²SCAN+rVV10, on oxidised W the precursor is taken up by reacting (O–H* + Mo(MeCp)(CO)₂(NO) → O–Mo(CO)₂(NO)* + MeCpH), at about 10^-1 s⁻¹. On oxidised W that reaction may have an easier way than the one that is given, so the rate may be too low. On SiO₂ the precursor is taken up by reacting (O–H* + Mo(MeCp)(CO)₂(NO) → O–Mo(CO)₂(NO)* + MeCpH), at about 10^-8 s⁻¹. Its calculated uptake is at least tenfold faster on oxidised W by all 4 methods."}}